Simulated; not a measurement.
{"formula": "ScPdAu", "space_group": "I4mm", "property": "orbital make-up of the electronic states", "method": {"name": "r²SCAN, with Löwdin's projections of the states", "program": "our DFT code", "known_error": "In our tests on 61 crystals, our DFT code and VASP agreed within 0.05 eV on a centre and 1 point on a share nine times in ten, but another choice of orbitals often changes a share by 10 to 60% of itself, and typically moves a centre by 0.1 eV, or by 0.3 for an early metal's d and 0.7 for a metal's p."}, "notes": ["Our DFT code projects the states on free atoms' orbitals, made orthogonal by Löwdin's method, and our own script averages over energy, so counts and shares are approximate.", "A shell's centre is the mean energy of the middle 80% of its filled states, over all its element's atoms, and its marks are the means around their 10% and 90% points. Its count includes its share of the bonds, so a formally empty shell has one too.", "Energies are from the Fermi level, and states are counted down to −12 eV, or −17 for Sc 3d. A shell may have gaps between its marks, so its centre is a mean and needn't be a level. Weight in a distant band can pull a mark far out, and the centre too.", "Densities of states are of both spins, and are converged to about 5%, except beside narrow peaks and in dips. Those at the Fermi level are averaged over about 0.1 eV, so beside a steep edge they take in its tail.", "The rest of the states lies in shells that aren't named, such as most elements' outer s, or in no orbital, as between the atoms. Most metals' empty p shells aren't projected on, so their neighbours' counts and shares take in part of that weight.", "The d shell of Sc is wide enough to take in part of the neighbours' states, so its weight in the filled states and at the Fermi level can be too high.", "These states are calculated without spin–orbit coupling, which would split Au 5d."], "structure": {"cell": {"a": 3.465, "c": 8.779}, "sites": [["Sc", "2a", 0, 0, 0], ["Pd", "2a", 0, 0, 0.3436], ["Au", "2a", 0, 0, 0.6679]], "relaxed_in": "r²SCAN", "starting_structure": "a calculated one from the Alexandria database"}, "values": {"filled_shells": {"Sc 3d": {"electrons_per_atom": 1.8, "centre_eV": -2.35, "lower_mark_eV": -5.4, "upper_mark_eV": -0.2}, "Pd 4d": {"electrons_per_atom": 9.4, "centre_eV": -2.77, "lower_mark_eV": -4.8, "upper_mark_eV": -1.7}, "Au 5d": {"electrons_per_atom": 9.6, "centre_eV": -4.77, "lower_mark_eV": -5.6, "upper_mark_eV": -2.7}}, "states_at_the_fermi_level_per_eV_per_atom": 0.54, "mean_states_per_eV_per_atom_in_ranges_from_the_fermi_level": {"−1.5 to 0 eV": 0.48, "−0.3 to 0 eV": 0.51, "0 to 0.3 eV": 0.51, "0 to 1.5 eV": 0.36}, "shares_at_the_fermi_level_percent": {"Sc 3d": 53, "Pd 4d": 7, "Au 5d": 2, "the rest": 37}, "states_at_the_fermi_level_per_eV_per_atom_of_its_element": {"Sc 3d": 0.87, "Pd 4d": 0.12, "Au 5d": 0.039}}, "ground_state": {"method": "r²SCAN", "program": "our DFT code", "energy_above_hull_meV_per_atom": 21, "magnetic_order": "none"}, "notes_on_the_results": {"notes": ["Within 1.5 eV of the Fermi level the density of states, per eV and atom and averaged over about 0.1 eV, is highest (0.81) at the lower end of that range. Within 1.5 eV of the Fermi level it is lowest (0.22) at −1.15 eV."]}, "run_times": {"this_property": ["Our DFT code, r²SCAN single point with density of states (3 atoms, 11×11×11 k-mesh, 20×20×20 k-mesh for the density of states): 35 s on 4 vCPUs (AMD EPYC)."]}}